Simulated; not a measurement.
{"formula": "Y2Ru2Si", "space_group": "C2/c", "property": "electric field gradients and quadrupole couplings", "method": {"name": "r²SCAN", "program": "dft", "known_error": "In our tests on 74 crystals, 83 quadrupole couplings of various elements lay typically 10% from the measured ones, and within 25% four times in five, though small ones can be far off."}, "notes": ["The gradients are for atoms at rest. Vzz is the tensor's principal value of largest size. A coupling is the size of eQVzz/h, for the isotope's tabulated quadrupole moment Q (Stone, IAEA, INDC(NDS)-0833, 2021)."], "caution": "Some of these results are doubtful; see the notes after them.", "structure": {"cell": {"a": 10.137, "b": 5.451, "c": 7.277, "beta": 102.56}, "sites": [["Y", "8f", 0.1419, 0.1426, 0.1418], ["Ru", "8f", 0.1325, 0.3552, 0.5134], ["Si", "4e", 0, 0.5946, 0.25]], "relaxed_in": "r²SCAN", "starting_structure": "a calculated one from the Alexandria database"}, "values": {"sites": {"Y": {"Vzz_1e21_V_per_m2": 9.69, "asymmetry": 0.93}, "Ru": {"Vzz_1e21_V_per_m2": -13.3, "asymmetry": 0.53, "Vzz_axis": "towards a neighbouring Ru", "isotope": "101Ru", "quadrupole_coupling_size_MHz": 148, "highest_NQR_line_MHz": 42.4}, "Si": {"Vzz_1e21_V_per_m2": -4.42, "asymmetry": 0.36}}}, "ground_state": {"method": "r²SCAN", "program": "dft", "energy_above_hull_meV_per_atom": 43, "magnetic_order": "none"}, "notes_on_the_results": {"notes": ["By Löwdin's projections, Ru's d orbitals hold 7.58 electrons, and dxy + dx²−y² − (dxz + dyz)/2 − dz² is +0.19, with z along the axis of Vzz. These counts move charge from anions to cations, so they compare only between sites with like neighbours, and to about 0.03 electron. A positive imbalance makes Vzz more positive, but uneven p orbitals, which aren't counted, often outweigh it.", "At Y and Si, a coarser mesh of k-points may change the gradient by up to a quarter, or by 0.04 × 10²¹ V/m² where it is small.", "Where the asymmetry is near 1, Vzz's sign and axis say little."]}, "run_times": {"this_property": ["r²SCAN single point with electric field gradients, 2 runs (10 atoms): 18 s (960 k-points) and 22 s (2,160 k-points) on 16 vCPUs (AMD EPYC).", "r²SCAN single point (10 atoms, 480 k-points): 10 s on 16 vCPUs (AMD EPYC).", "Together these used 13 vCPU-minutes."]}}